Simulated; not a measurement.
{"formula": "CuCo2Fe3(PO4)6", "space_group": "R3", "property": "effective masses", "method": {"name": "r²SCAN+U without spin–orbit coupling or phonons, as the bare bands' conductivity masses, averaged over each edge's carriers at 300 K", "program": "The DFT code and BoltzTraP2 26.3.1"}, "notes": ["A carrier's mass is the harmonic mean over directions.", "The distance to the next band is the least at one k-point, among the states within 0.1 eV of the edge.", "The masses are averaged over magnetic domains.", "A density-of-states mass is that of one band with both spins which would hold as many carriers.", "The moments are held in their order, which a real crystal may have lost at 300 K. Another order, even of nearly the same energy, can halve or double a heavy mass.", "These masses can depend strongly on the U, and with the same U two codes differed by a quarter in one of our tests. Real carriers in such a crystal may hop as small polarons, which are left out.", "Coordinates of k are in the reciprocal axes of the conventional cell.", "The remaining notes are on the crystal's structure and ground state.", "r²SCAN binds monovalent Cu in oxides too weakly against divalent Cu and the metal, by about 0.1 eV for each Cu atom in our test against measurement. So it makes Cu₂O unstable against CuO and Cu, though the real one is stable.", "r²SCAN+U can choose the wrong magnetic order, or give one to a crystal that really has none."], "caution": "Some of these results are doubtful; see the notes after them.", "structure": {"cell": {"a": 8.546, "c": 19.981}, "sites": [["Cu", "3a", 0, 0, 0.0019], ["Co", "3a", 0, 0, 0.1453], ["Co", "3a", 0, 0, 0.6448], ["Fe", "3a", 0, 0, 0.29], ["Fe", "3a", 0, 0, 0.4993], ["Fe", "3a", 0, 0, 0.7907], ["P", "9b", 0.0348, 0.6676, 0.0608], ["P", "9b", 0.0383, 0.3704, 0.5632], ["O", "9b", 0.0053, 0.2037, 0.9603], ["O", "9b", 0.0066, 0.1752, 0.5736], ["O", "9b", 0.0094, 0.8053, 0.4567], ["O", "9b", 0.0117, 0.8355, 0.0731], ["O", "9b", 0.1395, 0.6782, 0.9986], ["O", "9b", 0.1456, 0.4614, 0.501], ["O", "9b", 0.1652, 0.6747, 0.3832], ["O", "9b", 0.1677, 0.4856, 0.8835]], "relaxed_in": "r²SCAN+U (U = 2.3 eV on Co and 2.5 eV on Fe)", "starting_structure": "a calculated one from the Materials Project"}, "values": {"electron_mass_mₑ": 11, "electron_masses_by_direction_mₑ": {"in the ab plane": 14, "along c": 7.4}, "electron_density_of_states_mass_mₑ": 5.9, "effective_density_of_conduction_states_at_300_K_per_cm3": 3.6e+20, "conduction_bottom_at": "Γ", "distance_to_the_next_conduction_band_of_its_spin_eV": 0.62, "distance_to_the_conduction_bottom_of_the_other_spin_eV": 0.31, "hole_mass_mₑ": 3.9, "hole_masses_by_direction_mₑ": {"in the ab plane": 3.3, "along c": 6.0}, "hole_density_of_states_mass_mₑ": 5.9, "effective_density_of_valence_states_at_300_K_per_cm3": 3.6e+20, "valence_top_at": "zone-boundary point k = (0.5, 0, 0.5)", "distance_to_the_next_valence_band_of_its_spin_eV": 0.01, "distance_to_the_valence_top_of_the_other_spin_eV": 0.02}, "ground_state": {"method": "r²SCAN+U", "program": "dft", "energy_above_hull_meV_per_atom": 84, "magnetic_order": "ferrimagnetic", "kind_of_order_is_decided_in_this_method": false}, "notes_on_the_results": {"notes": ["The gap of these bands, 0.42 eV, is well under HSE06's, 1.65, but HSE06 can overstate the gaps of such compounds, so either may be the nearer.", "The real crystal may be a metal, without these band edges.", "The remaining notes are on the crystal's structure and ground state.", "Against the structure on which the magnetic orders were first compared, the lowest one's relaxation strains the crystal by up to 2.2% and shifts atoms by up to 0.08 Å.", "The crystal has moments on Cu, which has no U, and in our tests on such compounds the gap in r²SCAN+U was typically a third of HSE06's."], "on_the_method": {"known_error": "We have no test on magnets or on bands as narrow as its electrons' and holes', whose masses depend strongly on the functional and the U, and whose real carriers often hop as small polarons."}}, "run_times": {"this_property": ["r²SCAN+U single point with band energies, 5 runs (36 atoms, 6×6×6 k-mesh, spin-polarised): from 4.3 min (bands at 63 k-points) to 7.7 min (bands at 320 k-points) on 16 vCPUs (AMD EPYC), summing to 34 min.", "BoltzTraP2, band interpolation and Boltzmann transport (36 atoms, 21 bands, 583 irreducible k-points): 9 s on 4 vCPUs (Intel Xeon).", "Together these used 9.0 vCPU-hours."]}}